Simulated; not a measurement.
{"formula": "CrAsSe4", "space_group": "C2/m", "property": "lattice thermal conductivity", "of": {"temperature_K": 600}, "method": {"name": "the phonons' Boltzmann equation with three-phonon, four-phonon and isotope scattering but none by electrons or spins, and wave-like tunnelling between branches, on forces from r²SCAN+rVV10", "program": "The DFT code, phono3py 4.13 and FourPhonon 1.3, with our own scripts for the force constants", "known_error": "In our test on six metals, against the lattice's part in published calculations that have the electrons' scattering, three came within 15% and three were about 2 to 4 times too high, and four carbides and nitrides that we checked for their high values were 4 to 9 times too high."}, "notes": ["The crystal is taken as perfectly ordered, and any mixing of its elements on one kind of site, as in a solid solution, would usually lower the conductivity, and greatly if their masses differ widely.", "The conductivity is a mean over directions, for the perfect lattice as it is at 0 K, whether or not that survives to this temperature.", "The force constants were fitted to the forces in 244 randomly displaced supercells, without the long-range forces of Born charges, which need a gap.", "Across weak bonds the value is the least sure: in three layered crystals, other random supercells moved it by 11 to 24%, and the ratio of the best direction to the worst by up to 37%.", "The forces are those of the ferromagnetic state that was calculated, at 0 K. Heat that the spins carry is left out, and so is their scattering of phonons. That scattering would lower the lattice's part, above all where the spins are disordered.", "The strongest bonds set the cubic forces' share, which says little of a loosely held atom.", "The carriers' medians are weighted by the heat that each mode carries, and that of the free path needn't be the product of the other two. These medians follow whichever modes still carry the heat, so more scattering can raise them.", "The carriers' speed along a direction is only its part that way, and the figures that name no direction are of the mean.", "Branches are counted from the lowest at each wavevector.", "The phonons' mesh has 2,090 wavevectors, and a listed mode's share of the heat is that of all its equivalent wavevectors together. The modes nearest Γ also stand for the longer waves that the mesh misses, so their shares, and those of the lowest frequencies, depend on the mesh.", "Tunnelling between branches is in the conductivity, and is left out of the shares of the heat and of the medians.", "An element's sites are numbered in the order in which the structure lists them.", "The heat capacity and the diffusivity too are the vibrations' alone.", "The supercells' electrons are smeared by 0.2 eV, which weakens any anomaly that comes from the Fermi surface.", "Wavevectors q are in the reciprocal axes of the conventional cell.", "The remaining notes are on the crystal's structure and ground state.", "Without a U, r²SCAN+rVV10 can turn an insulating sulfide or selenide with moments into a metal, as r²SCAN did GaV₄S₈ in our tests, though most such metals had no gap in HSE06 either.", "r²SCAN+rVV10 can give a metal moments that are too large, or that the real one lacks, and can choose the wrong order."], "caution": "The crystal's structure or ground state is in some doubt; see the notes after the results.", "values": {"conductivity_W_per_m_K": 2.9, "conductivity_by_axis_W_per_m_K": {"a": 1.4, "b": 3.6, "c": 4.7}, "principal_conductivities_W_per_m_K": [0.54, 3.6, 4.7], "isotopically_pure_conductivity_W_per_m_K": 2.9, "conductivity_in_100_nm_grains_W_per_m_K": 2.4, "conductivity_by_axis_within_one_100_nm_grain_W_per_m_K": {"a": 1.1, "b": 3.1, "c": 3.8}, "frequency_below_which_heat_is_carried_in_100_nm_grains_cm-1": {"50%": 62, "90%": 122}, "percent_of_heat_by_the_lowest_three_branches_in_100_nm_grains": 70, "lattice_thermal_diffusivity_mm2_per_s": 1.6, "isochoric_heat_capacity_MJ_per_m3_K": 1.87, "heat_carriers": {"median_free_path_nm": 12, "median_speed_km_per_s": 2.2, "median_lifetime_ps": 4.8, "percent_of_heat_capacity_that_carries_half_the_heat": 3.2}, "heat_carriers_along_the_best_direction": {"median_speed_km_per_s": 2.1, "median_lifetime_ps": 5.4, "percent_of_heat_capacity_that_carries_half_the_heat": 1.6}, "heat_carriers_along_the_worst_direction": {"median_speed_km_per_s": 1.1, "median_lifetime_ps": 14, "percent_of_heat_capacity_that_carries_half_the_heat": 0.22}, "frequency_below_which_heat_is_carried_cm-1": {"50%": 54, "90%": 115}, "percent_of_heat_by_frequency_cm-1": {"0 to 20": 10, "20 to 40": 23, "40 to 60": 22, "60 to 80": 18, "80 to 100": 13, "100 to 120": 7, "120 to 140": 3, "140 to 160": 2, "over 160": 4}, "percent_of_heat_by_branch": {"1": 17, "2": 25, "3": 32, "4": 9, "5": 8, "6": 3, "7 to 18": 6}, "modes_that_carry_the_most_heat": [{"branch": 3, "at": "q = (0, 0, 1/11)", "equivalent_wavevectors": 2, "frequency_cm-1": 22, "speed_km_per_s": 4.6, "lifetime_ps": 41, "percent_of_heat": 1.8}, {"branch": 3, "at": "q = (1/5, 0, −1/11)", "equivalent_wavevectors": 2, "frequency_cm-1": 24, "speed_km_per_s": 4.6, "lifetime_ps": 29, "percent_of_heat": 1.3}, {"branch": 2, "at": "q = (1/5, 1/19, 0)", "equivalent_wavevectors": 4, "frequency_cm-1": 16, "speed_km_per_s": 2.9, "lifetime_ps": 39, "percent_of_heat": 1.1}, {"branch": 3, "at": "q = (1/5, 1/19, −1/11)", "equivalent_wavevectors": 4, "frequency_cm-1": 32, "speed_km_per_s": 4.5, "lifetime_ps": 16, "percent_of_heat": 1.1}, {"branch": 2, "at": "q = (1/5, 0, −1/11)", "equivalent_wavevectors": 2, "frequency_cm-1": 13, "speed_km_per_s": 2.6, "lifetime_ps": 70, "percent_of_heat": 1.1}, {"branch": 3, "at": "q = (0, 1/19, 1/11)", "equivalent_wavevectors": 4, "frequency_cm-1": 33, "speed_km_per_s": 4.5, "lifetime_ps": 12, "percent_of_heat": 0.9}, {"branch": 3, "at": "q = (1/5, 0, 0)", "equivalent_wavevectors": 2, "frequency_cm-1": 14, "speed_km_per_s": 2.3, "lifetime_ps": 74, "percent_of_heat": 0.8}, {"branch": 2, "at": "q = (0, 1/19, 0)", "equivalent_wavevectors": 2, "frequency_cm-1": 15, "speed_km_per_s": 2.9, "lifetime_ps": 47, "percent_of_heat": 0.8}], "heat_capacity_weighted_anharmonic_linewidth_percent_of_frequency": 3.0, "that_linewidth_without_four_phonon_scattering_percent": 2.0, "cubic_forces_at_classical_thermal_displacements_percent_of_harmonic": 28, "four_phonon_percent_of_heat_carrying_phonons_scattering": 10, "tunnelling_percent_of_conductivity": 4}, "structure": {"cell": {"a": 13.144, "b": 3.542, "c": 6.365, "beta": 117.61}, "sites": [["Cr", "2a", 0, 0, 0], ["As", "2d", 0, 0.5, 0.5], ["Se", "4i", 0.1265, 0, 0.8033], ["Se", "4i", 0.3791, 0, 0.7179]], "relaxed_in": "r²SCAN+rVV10", "starting_structure": "a calculated one from the Alexandria database"}, "ground_state": {"method": "r²SCAN+rVV10", "program": "dft", "energy_above_hull_meV_per_atom": 56, "magnetic_order": "ferromagnetic", "kind_of_order_is_decided_in_this_method": false}, "notes_on_the_results": {"notes": ["The direction of the lowest principal value lies along the normal to b and c.", "In r²SCAN+rVV10 the crystal has no gap, or one of under 0.1 eV. Heat that electrons carry, which is most of a good metal's, is left out, and so is their scattering of phonons. In our test, InAs, InSb and black phosphorus, whose calculated gaps are under 0.1 eV, came within 13% of their measured conductivities. Cu, TiC and θ-TaN came within 15% of the lattice's part in published calculations that have that scattering, but W was 4 times as high. Al was about 2 to 3.5 times as high as published even without it. TiN, HfN, TaC and NbC, which were checked for their high values, were 4 to 9 times as high as published lattice parts.", "The conductivity would be 14% higher without four-phonon scattering, and 5% lower in the relaxation-time approximation.", "Our own correction for the longest sound waves, which phono3py's mesh samples poorly, gives 6% of the conductivity.", "The grains' walls are taken to scatter every phonon. The conductivity in grains includes 0.13 W/(m K) of tunnelling, which was calculated again with the walls' scattering added to the modes' widths. The values by axis within one grain include tunnelling.", "Tunnelling isn't calculated again for the mean values without four-phonon scattering and with one isotope of each element, but is held at 0.13 W/(m K).", "By the fitted force constants, the lowest optical mode at Γ is 85 cm⁻¹, moving the atoms mostly along b, with 51% of its kinetic energy on Se (37% on Se2 and 13% on Se1), 39% on As and 10% on Cr; and the lowest mode of the waves that double the cell, at the zone-boundary point q = (1, 0, 0), is 25 cm⁻¹, moving the atoms mostly along b, with 68% of its kinetic energy on Se (35% on Se1 and 32% on Se2), 22% on As and 11% on Cr. Under 40 cm⁻¹ the fit can be off by tens of cm⁻¹, and can hide a weak instability. A mode can be low because its atoms are heavy, so these shares needn't show which atom is held most loosely.", "A separate calculation of its harmonic spectrum, by frozen waves, found no imaginary mode at its own wavevectors.", "The remaining notes are on the crystal's structure and ground state.", "The magnetic order is undecided, since the lowest states are too close to rank with confidence."]}, "run_times": {"this_property": ["Drawing of randomly displaced supercells: 1 s on 4 vCPUs (Intel Xeon).", "r²SCAN+rVV10 single point, 248 runs (spin-polarised): from 12 s (18 atoms, 36 k-points) to 79 s (30 atoms, 60 k-points) on 16 vCPUs, summing to 2.5 h.", "phono3py and FourPhonon, phonon Boltzmann transport with three-phonon scattering and randomly sampled four-phonon processes, after a fit of force constants to given forces (6 atoms, 2,090 three-phonon q-points): 5.2 min on 16 vCPUs (AMD EPYC).", "Together these used 41 vCPU-hours."]}}